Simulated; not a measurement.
{"property": "capture of carriers at a defect's level", "host": "wurtzite GaN", "formula": "GaN", "space_group": "P6_3mc", "defect": "Ge on a site of Ga next to an interstitial F", "symbol": "Ge_Ga–F_i", "level": "(+2/+1)", "series": ["Capture at the levels of Ge_Ga–F_i in wurtzite GaN", "Capture at the (+2/+1) level of Ge_Ga in wurtzite GaN, alone and with a neighbouring defect", "Capture at the (+2/+1) level of F_i in wurtzite GaN, alone and with a neighbouring defect"], "method": "Every value is calculated by DFT, and not measured, in our plane-wave PAW DFT code. Each is under its method's name: the screened hybrid HSE06; DD-r²SCAN, which is r²SCAN with a share of 1/ε∞ = 0.184 of unscreened exact exchange; the middle-range hybrid HISS; or plain r²SCAN, whose gap is too narrow. The cell has 156 sites, on r²SCAN's lattice, with one mean-value k-point and smooth cutoffs centred on 510 eV (HSE06 and HISS) and 570 eV (DD-r²SCAN and r²SCAN). Each charge's start came from a search of many sites, shapes and spins in r²SCAN and HSE06, on an earlier build. HSE06 relaxed those starts. To find two states that a downhill path joins, one charge's structure is then given the other charge and relaxed. Each method relaxed both states at those spins, and followed each along the line through the minima, with closed shells kept unpolarised. Lower electronic states were searched for at both minima's structures, and not at the other points. The points take a looser SCF tolerance than the default, which moved a test's energy by under 0.2 meV. Where the carrier leaves its orbital on the defect, the difference of the two curves is extended as a straight line. Levels have Kumagai and Oba's correction (Phys. Rev. B 89, 195205), and count from that method's own band edges. The ions beyond the cell are added, as a second vibration that a point charge displaces, to the relaxation energies, Huang–Rhys factors, light, barriers and cross-sections. Cross-sections follow Alkauskas, Yan and Van de Walle (Phys. Rev. B 90, 075202), on each method's anharmonic curves. All take HSE06's electron–phonon coupling with the bands within 26 meV of the edge, uncorrected for the cell's charge, and a point charge's Sommerfeld factor at HSE06's harmonic mean mass. That analysis is by our own code. There is no spin–orbit coupling, dispersion term, vibrational entropy or narrowing of the gap by vibrations.", "lab_check": {"result": "This kind missed most of the marks that were set before it was compared with measurements. Only its levels passed. The figures are HSE06's, mostly for Si, Ge and GaN, and no gate oxide or silicon nitride was checked.", "levels": "Passed in HSE06 and DD-r²SCAN, and missed in the other two. 55 of 57 were found, and missed by 0.13 eV on average (10% of the gap), and by up to 0.67. DD-r²SCAN's missed by 0.13, HISS's by 0.18 and r²SCAN's by 0.28. Differences within a host missed by 0.14 eV, which is 90% of their mean size, though those over 0.2 eV had the right sign in 93% of pairs. The only three in oxides (Ga₂O₃ and ZnO) were all about 0.4 eV too shallow (34 to 71% of their depth). HSE06's gaps of GaN and AlN are 8% too narrow, and the other hybrids' 5 to 16% too wide. Oxides' gaps may be further off.", "relaxation_energies": "Missed. 20 were too large by 0.17 eV on average (53% of the measured mean), as an offset and not a factor, and the other hybrids' were larger still. In GaN about 0.07 eV of that comes from how the measured ones are defined. Changes within a host were good to 28%, and those over 0.1 eV had the right sign in 96% of pairs. Ten phonon energies were 37% too low, largely as they leave out the ions beyond the cell.", "light": "Missed. All 16 energies were too low, by 0.45 eV on average (17%; DD-r²SCAN's missed by 12% and HISS's by 11%) and by up to 1.3 in ZnO, though changes over 0.2 eV within a host all had the right sign. Ten widths in GaN were within 11% on average, but their order was unreliable.", "cross_sections": "Missed badly. 30 of 44 got a value. The 16 that release under three times their relaxation energy were off by a median factor of 10, and by up to 10⁵. The other 14 were off by a median factor of about 6,000, and by up to 10¹⁰ or more, nearly all too low, as were all 7 at attractive centres.", "barriers": "Missed. The cross-sections' own had a value for only 11, which missed by 0.02 eV on average, or as much as their size. Of the 16 classical barriers on the curves, 8 were under 0.1 eV, and the rest were 0.12 to 2.3 eV. So a high barrier or a small cross-section here doesn't show that the real capture is slow."}, "known_error": "A random sample, of 69 levels of 25 defects, was repeated in HSE06 in a cell about twice as large, at one k-point. In gaps over 2 eV the levels moved by 0.3% of the gap on average, the relaxation energies by 1.5% of their mean and the barriers by 5% of theirs. In narrower gaps those were 1.3%, 7% and 27%, the last mostly in a few cases. Cross-sections typically moved under twofold, but at worst by over 10⁵ (in Ge). By the later, fuller set of those repeats, about one in nine distances between the minima, and one in seven Huang–Rhys factors, moved by 10% or more. Searching 26 crossings in all coordinates changed their barriers by about 20% of their mean, and lowered 5 by over 0.1 eV. In a small cell, VASP's HSE06 repeated 172 sums of the two relaxation energies to 0.3% of their mean in the wider gaps, and to 0.5% in the narrower. In one more it ended in another electronic state, and was 55% higher. A barrier that rests on an extended curve is rough. Searching 61 defects again, with three times the random moves, found a lower state at 7 of their 183 stable charges (4%).", "definitions": "Q is the mass-weighted distance along the straight line from the higher charge's minimum (x = 0) to the lower's (x = 1). A charge's relaxation energy is its energy at the other's structure above its own minimum. Its phonon energy is from the cell's curvature along Q about that minimum, and its Huang–Rhys factor counts the phonons in its relaxation. A barrier on the curves is the least classical energy at which the two states meet, with the carrier at its band's edge. Tunnelling or a crossing off the line can make a real activation energy far lower, and a repulsive centre's field adds to it. Marcus's is (released − λ)²/4λ, for the mean relaxation energy λ, where the two are within twofold. A capture is inverted if it releases more than the final charge's relaxation energy. Light's energies are vertical ones, between the level and that band's edge. They're given where they lie in the gap and both charges keep the carrier on the defect, and don't show that it glows. A width is at half height, for a Gaussian. It takes one vibration along the line for all those in the cell, and so is narrower than they would give wherever soft and stiff ones both take part. A cross-section is for direct capture by many phonons alone, into one final structure, and is the coefficient over √(3kT/m), with the density-of-states mass. It leaves out capture through excited or hydrogen-like states, other vibrations, Auger capture and light, so a real one can be far larger. The carrier is taken to be in its band, though many oxides trap holes by themselves. A host's atom between the sites, with an empty site beside it, has sometimes just swung aside by about 1 Å, with its bonds whole. A small v is a vacancy.", "notes_with_values_in_HSE06_unless_they_name_another_method": ["Some of these results are doubtful; see the notes after them."], "band_gap_eV": {"HSE06": 3.21, "DD-r²SCAN": 3.69, "HISS": 4.06, "r²SCAN": 2.36}, "level_above_valence_band_eV": {"HSE06": 0.28, "DD-r²SCAN": 0.27, "HISS": 0.57, "r²SCAN": -0.46}, "distance_between_the_minima_u½Å": {"HSE06": 5.28, "DD-r²SCAN": 5.32, "HISS": 5.24, "r²SCAN": 5.38}, "longest_move_of_an_atom_Å": {"HSE06": 0.95, "DD-r²SCAN": 0.98, "HISS": 0.96, "r²SCAN": 0.98}, "part_of_each_relaxation_energy_from_ions_beyond_the_cell_eV": 0.14, "states": [{"charge": 2, "net_spin_μB": 0, "structure_in_HSE06": "One F lies 0.96 Å from a 4-fold site of N, with 1 N at 1.45 Å and 1 Ga at 1.96 Å. One Ge lies on a 4-fold site of Ga, with 4 N at 1.85 to 1.90 Å. Those two atoms are 2.64 Å apart. Of the host's other atoms, these have drawn apart: Ga–N from 1.95 to 3.27 Å.", "relaxation_is_a_rough_one_from_an_extended_curve_in": "HSE06 and HISS", "relaxation_energy_eV": {"HSE06": 1.64, "DD-r²SCAN": 1.51, "HISS": 2.17, "r²SCAN": 0.72}, "phonon_energy_meV": {"HSE06": 30, "DD-r²SCAN": 29, "HISS": 33, "r²SCAN": 25}, "Huang_Rhys_factor": {"HSE06": 52.0, "DD-r²SCAN": 49.0, "HISS": 64.0, "r²SCAN": 25.0}}, {"charge": 1, "net_spin_μB": 1, "structure_in_HSE06": "One F lies between the sites, with 4 Ga at 1.87 to 2.39 Å and 1 N at 2.10 Å. One Ge lies on a 4-fold site of Ga, with 4 N at 1.87 to 1.88 Å and 1 F at 2.44 Å. Those two atoms are 2.44 Å apart. Of the host's other atoms, these have drawn apart: Ga–N from 1.95 to 3.09 Å.", "relaxation_is_a_rough_one_from_an_extended_curve_in": "HSE06, DD-r²SCAN, HISS and r²SCAN", "relaxation_energy_eV": {"HSE06": 3.62, "DD-r²SCAN": 3.7, "HISS": 4.07, "r²SCAN": 3.13}, "phonon_energy_meV": {"HSE06": 33, "DD-r²SCAN": 34, "HISS": 35, "r²SCAN": 32}, "Huang_Rhys_factor": {"HSE06": 110.0, "DD-r²SCAN": 110.0, "HISS": 110.0, "r²SCAN": 95.0}}], "electron_capture": {"reaction": "Ge_Ga–F_i(+2) + e⁻ → Ge_Ga–F_i(+1)", "centre": "attractive", "energy_released_eV": {"HSE06": 2.94, "DD-r²SCAN": 3.42, "HISS": 3.49, "r²SCAN": 2.82}, "barrier_rests_on_an_extended_curve_in": "HSE06, DD-r²SCAN, HISS and r²SCAN", "barrier_on_the_curves_eV": {"HSE06": 0.04, "DD-r²SCAN": 0.01, "HISS": 0.02, "r²SCAN": 0.01}, "Marcus's_barrier_eV": {"HISS": 0.01}, "no_cross_section": "No usable electron–phonon coupling was obtained."}, "hole_capture": {"reaction": "Ge_Ga–F_i(+1) + h⁺ → Ge_Ga–F_i(+2)", "centre": "repulsive", "energy_released_eV": {"HSE06": 0.28, "DD-r²SCAN": 0.27, "HISS": 0.57, "r²SCAN": -0.46}, "barrier_on_the_curves_eV": {"HSE06": 0.61, "DD-r²SCAN": 0.61, "HISS": 0.59, "r²SCAN": 0.89}, "Marcus's_barrier_eV": {"HISS": 0.52}, "no_cross_section": "No usable electron–phonon coupling was obtained."}, "agreement_between_methods": {"the_level_lies": {"in the gap's lower half": "HSE06, DD-r²SCAN and HISS", "outside the gap": "r²SCAN"}, "the_lower_barrier_on_the_curves_is": {"the electron's": "HSE06, DD-r²SCAN, HISS and r²SCAN"}, "the_electron's_capture_is": {"not inverted": "HSE06, DD-r²SCAN, HISS and r²SCAN"}, "the_hole's_capture_is": {"not inverted": "HSE06, DD-r²SCAN, HISS and r²SCAN"}, "range_of_λ_among_the_hybrids_as_percent_of_its_mean": 19}, "atoms_in_HSE06": {"orbital_that_takes_the_carrier": "By Löwdin's projections at x = 0.5 and one k-point, which can make like atoms differ, it has 59% on N1 (mostly p), 20% on F1 (mostly p) and 6% on N6 (mostly p), and 2% on the half of the atoms that is furthest from the defect.", "bonds_and_near_distances_that_change_most_Å_from_+2_to_+1": ["N1–F1 1.453 → 2.099", "N7–Ga1 2.386 → 2.725", "Ga4–Ga1 2.725 → 2.886", "Ga2–N1 2.095 → 1.997", "Ga3–N1 2.009 → 1.919", "Ga1–F1 1.955 → 1.866"], "columns": "atom | place at x = 0, in Å from the defect's middle | move to x = 1, in Å | moments at x = 0 and 1, in μB | Bader charges likewise", "nearest_atoms": ["F1 | 0.23 -1.02 -0.80 | 0.64 0.68 -0.17 | 0.00 0.09 | -0.53 -0.81", "Ge1 | -0.23 1.02 0.80 | 0.01 -0.07 -0.02 | 0.00 0.02 | 2.12 2.14", "N1 | -0.23 -0.86 0.56 | -0.08 -0.05 0.10 | 0.00 0.68 | -0.82 -1.23", "N2 | -0.22 0.93 2.65 | 0.00 0.02 0.00 | 0.00 0.02 | -1.67 -1.67", "N3 | 1.30 1.76 0.07 | 0.01 0.06 0.04 | 0.00 0.00 | -1.66 -1.64", "N4 | -1.75 1.78 0.06 | 0.01 -0.02 -0.01 | 0.00 0.00 | -1.67 -1.67", "Ga1 | -0.23 -0.96 -2.70 | 0.07 0.03 0.28 | 0.00 0.00 | 1.74 1.76", "Ga2 | 1.53 -1.95 0.87 | -0.10 0.08 -0.10 | 0.00 0.01 | 1.71 1.73", "N5 | 1.43 -1.90 -2.72 | 0.00 -0.05 -0.01 | 0.00 0.00 | -1.66 -1.68", "Ga3 | -1.93 -1.92 0.77 | -0.01 -0.01 -0.02 | 0.00 0.02 | 1.70 1.70", "N6 | -1.82 -1.87 2.69 | -0.02 -0.02 0.01 | 0.00 0.07 | -1.68 -1.66", "N7 | -0.22 -0.95 -5.09 | 0.01 0.00 -0.06 | 0.00 0.00 | -1.72 -1.71", "Ga4 | -1.90 -1.92 -4.62 | 0.07 0.04 0.06 | 0.00 0.00 | 1.69 1.68"]}, "curves_in_HSE06": {"columns": "x | Q in u½Å | the cell's energy in eV above its own minimum, of Ge_Ga–F_i(+2) | of Ge_Ga–F_i(+1). Brackets mark a point that the curve leaves out, as one charge's electrons are changing their state there or before it, and a dash one that wasn't obtained.", "points": ["-1.09 | -5.76 | 2.492 | (5.537)", "-0.78 | -4.09 | 1.303 | (4.369)", "-0.46 | -2.42 | 0.545 | (3.620)", "-0.22 | -1.13 | 0.136 | (3.216)", "0.00 | 0.00 | 0.000 | (3.079)", "0.12 | 0.66 | 0.048 | 2.739", "0.25 | 1.32 | 0.186 | 2.052", "0.38 | 1.98 | 0.393 | 1.426", "0.50 | 2.64 | 0.640 | 0.906", "0.62 | 3.30 | 0.895 | 0.506", "0.75 | 3.96 | 1.124 | 0.224", "0.88 | 4.62 | 1.298 | 0.056", "1.00 | 5.28 | (1.417) | 0.000", "1.20 | 6.32 | (1.598) | 0.145", "1.40 | 7.39 | (1.942) | 0.615", "1.60 | 8.42 | (2.579) | 1.428", "1.79 | 9.42 | (3.626) | 2.648"]}, "repeats": {"HSE06_in_72_sites_at_one_k_point": {"note": "A relaxation energy is a rough one, from an extended curve.", "level_above_valence_band_eV": 0.22, "distance_u½Å": 5.28, "relaxation_energies_eV": [1.66, 3.6], "barriers_eV": {"electron": 0.03, "hole": 0.64}}, "HSE06_in_312_sites_at_one_k_point": {"note": "A relaxation energy is a rough one, from an extended curve.", "level_above_valence_band_eV": 0.28, "distance_u½Å": 5.38, "relaxation_energies_eV": [1.61, 3.69], "barriers_eV": {"electron": 0.04, "hole": 0.61}}}, "host_crystal": {"primitive_cell_Å": ["3.1839 0.0000 0.0000", "-1.5920 2.7574 0.0000", "0.0000 0.0000 5.1846"], "supercell_matrix": [[3, -1, 1], [-2, -3, 2], [1, -2, -2]], "nearest_image_Å": 12.6, "means_over_directions_in_r²SCAN": {"optical_permittivity": 5.43, "static_permittivity": 9.95, "mean_longitudinal_optical_phonon_meV": 91}, "masses_of_one_band_and_valley_in_HSE06": {"electron": {"density_of_states": 0.2, "harmonic_mean": 0.2}, "hole": {"density_of_states": 1.4, "harmonic_mean": 0.51}}}, "notes_on_the_results": {"notes_with_values_in_HSE06_unless_they_name_another_method": ["At the other charge's structure Ge_Ga–F_i(+2) has a lower electronic state than the one whose values are given: by 0.76 eV in DD-r²SCAN (net spin 2 μB) and 0.46 eV in r²SCAN (net spin 2 μB).", "This Ge_Ga–F_i(+1) lies 0.03 eV above the lowest that was found at that charge. The level between the two charges' lowest states is at 0.25 eV from the valence band's edge.", "Ge_Ga–F_i(+1) is never the lowest charge (a negative U), by at least 0.03 eV: +2 and 0 are equal at 0.22 eV from the valence band's edge.", "In the search for starts this pair at +2 lay above its separated parts at every Fermi level, so there it isn't bound, and would last only while they can't move.", "In HSE06, DD-r²SCAN, HISS and r²SCAN an atom moves by over 0.6 Å, so one straight vibration describes the change only roughly.", "In DD-r²SCAN the relaxation energy of Ge_Ga–F_i(+2) is from a calculated point that the curves leave out, where the carrier has partly spread. The extended curve passes above it, at 1.78 eV, since the spreading lowers that point and the extension can overshoot.", "In r²SCAN the level lies outside the gap, so one of the two charges would give up its carrier to a band.", "In r²SCAN the relaxation energy of Ge_Ga–F_i(+2) is from a calculated point that the curves leave out, where the carrier has partly spread. The extended curve passes above it, at 1.24 eV, since the spreading lowers that point and the extension can overshoot."]}, "run_times": ["HSE06 relaxation and search for lower electronic states in our DFT code, 3 runs (157 atoms): 21 to 36 s each on one H100.", "HSE06 in our DFT code: both charges' relaxations, the points of both curves, and the searches for lower electronic states, 3 runs (73 to 313 atoms): 113 to 791 s each on one H100.", "HSE06 relaxation of the perfect supercell, and band edges in the primitive cell, in our DFT code (156 atoms): 16 s on one H200.", "DD-r²SCAN in our DFT code: both charges' relaxations, the points of both curves, and the searches for lower electronic states (157 atoms): 350 s on one H100.", "DD-r²SCAN relaxation of the perfect supercell, and band edges in the primitive cell, in our DFT code (156 atoms): 23 s on one H200.", "HISS in our DFT code: both charges' relaxations, the points of both curves, and the searches for lower electronic states (157 atoms): 459 s on one H100.", "HISS relaxation of the perfect supercell, and band edges in the primitive cell, in our DFT code (156 atoms): 27 s on one H200.", "r²SCAN in our DFT code: both charges' relaxations, the points of both curves, and the searches for lower electronic states (157 atoms): 1,263 s on 32 vCPUs (AMD EPYC 9755).", "r²SCAN relaxation of the perfect supercell, and band edges in the primitive cell, in our DFT code (156 atoms): 24 s on 32 vCPUs (AMD EPYC).", "HSE06 relaxation of the perfect supercell, and band edges in the primitive cell, in our DFT code, 2 runs (72 to 312 atoms): 14 to 24 s each on one H100."]}